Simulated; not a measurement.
{"formula": "K3Ho3ZrS8", "space_group": "R-3m", "property": "electric field gradients and quadrupole couplings", "method": {"name": "r²SCAN+rVV10", "program": "our DFT code", "known_error": "In our tests on 74 crystals, 83 quadrupole couplings of various elements lay typically 10% from the measured ones, and within 25% four times in five, though small ones can be far off."}, "notes": ["The gradients are for atoms at rest. Vzz is the tensor's principal value of largest size. A coupling is the size of eQVzz/h, for the isotope's tabulated quadrupole moment Q (Stone, IAEA, INDC(NDS)-0833, 2021). A site's number counts its element's sites in the structure's order.", "Any hyperfine field from the 4f moments of Ho is left out.", "The remaining notes are on the crystal's structure and ground state.", "Ho is calculated as trivalent, with its 4f electrons held in the core, so their moment and levels are left out. Its PAW file is pslibrary's, regenerated with an added f projector that was set by agreement with VASP.", "The gap in r²SCAN+rVV10 is usually too narrow, but the 4f levels that are left out, above all Pr's and Tb's, can really lie inside a wide gap, and make the real one narrower still."], "structure": {"cell": {"a": 7.835, "c": 22.126}, "sites": [["K", "9d", 0.5, 0, 0.5], ["Ho", "9e", 0.5, 0, 0], ["Zr", "3a", 0, 0, 0], ["S", "6c", 0, 0, 0.2659], ["S", "18h", 0.1595, 0.8405, 0.0652]], "relaxed_in": "r²SCAN+rVV10", "starting_structure": "a calculated one from the Alexandria database"}, "values": {"sites": {"K": {"Vzz_1e21_V_per_m2": -2.08, "asymmetry": 0.29, "Vzz_axis": "along c", "isotope": "39K", "quadrupole_coupling_size_MHz": 3.03, "highest_NQR_line_MHz": 1.54}, "Ho": {"Vzz_1e21_V_per_m2": null}, "Zr": {"Vzz_1e21_V_per_m2": 1.1, "asymmetry": 0.0, "isotope": "91Zr", "quadrupole_coupling_size_MHz": 4.67, "highest_NQR_line_MHz": 1.4}, "S1": {"Vzz_1e21_V_per_m2": 0.74, "asymmetry": 0.0, "isotope": "33S", "quadrupole_coupling_size_MHz": 1.25, "highest_NQR_line_MHz": 0.624}, "S2": {"Vzz_1e21_V_per_m2": 1.49, "asymmetry": 0.29, "isotope": "33S", "quadrupole_coupling_size_MHz": 2.49, "highest_NQR_line_MHz": 1.26}}}, "ground_state": {"method": "r²SCAN+rVV10", "program": "our DFT code", "energy_above_hull_meV_per_atom": 0, "magnetic_order_without_4f_moments": "none"}, "notes_on_the_results": {"notes": ["In 10²¹ V/m², Vzz comes out as +4.84 (asymmetry 0.24) at Ho. That isn't given as a value, since the 4f electrons are frozen as a round shell, which leaves out their own gradient."]}, "run_times": {"this_property": ["Our DFT code, r²SCAN+rVV10 single point with electric field gradients (15 atoms, 100 k-points): 13 s on 4 vCPUs (AMD EPYC)."]}}